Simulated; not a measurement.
{"formula": "Y3Au2Al7", "space_group": "R-3m", "property": "orbital make-up of the electronic states", "method": {"name": "r²SCAN, with Löwdin's projections of the states", "program": "our DFT code", "known_error": "In our tests on 61 crystals, our DFT code and VASP agreed within 0.05 eV on a centre and 1 point on a share nine times in ten, but another choice of orbitals often changes a share by 10 to 60% of itself, and typically moves a centre by 0.1 eV, or by 0.3 for an early metal's d and 0.7 for a metal's p."}, "notes": ["Our DFT code projects the states on free atoms' orbitals, made orthogonal by Löwdin's method, and our own script averages over energy, so counts and shares are approximate.", "A shell's centre is the mean energy of the middle 80% of its filled states, over all its element's atoms, and its marks are the means around their 10% and 90% points. Its count includes its share of the bonds, so a formally empty shell has one too.", "Energies are from the Fermi level, and states are counted down to −12 eV, or −17 for Y 4d and Al 3p. A shell may have gaps between its marks, so its centre is a mean and needn't be a level. Weight in a distant band can pull a mark far out, and the centre too.", "Densities of states are of both spins, and are converged to about 5%, except beside narrow peaks and in dips. Those at the Fermi level are averaged over about 0.1 eV, so beside a steep edge they take in its tail.", "The rest of the states lies in shells that aren't named, such as most elements' outer s, or in no orbital, as between the atoms. Most metals' empty p shells aren't projected on, so their neighbours' counts and shares take in part of that weight.", "The d shell of Y is wide enough to take in part of the neighbours' states, so its weight in the filled states and at the Fermi level can be too high.", "These states are calculated without spin–orbit coupling, which would split Au 5d."], "values": {"filled_shells": {"Y 4d": {"electrons_per_atom": 2.2, "centre_eV": -2.01, "lower_mark_eV": -6.0, "upper_mark_eV": -0.3}, "Au 5d": {"electrons_per_atom": 9.6, "centre_eV": -5.8, "lower_mark_eV": -7.0, "upper_mark_eV": -4.1}, "Al 3p": {"electrons_per_atom": 2.3, "centre_eV": -3.45, "lower_mark_eV": -7.7, "upper_mark_eV": -0.8}}, "states_at_the_fermi_level_per_eV_per_atom": 0.35, "mean_states_per_eV_per_atom_in_ranges_from_the_fermi_level": {"−1.5 to 0 eV": 0.45, "−0.3 to 0 eV": 0.42, "0 to 0.3 eV": 0.3, "0 to 1.5 eV": 0.36}, "shares_at_the_fermi_level_percent": {"Y 4d": 53, "Al 3p": 32, "Au 5d": 3, "the rest": 12}, "states_at_the_fermi_level_per_eV_per_atom_of_its_element": {"Y 4d": 0.75, "Au 5d": 0.055, "Al 3p": 0.19}}, "structure": {"cell": {"a": 5.542, "c": 26.077}, "sites": [["Y", "3a", 0, 0, 0], ["Y", "6c", 0, 0, 0.1426], ["Au", "6c", 0, 0, 0.3359], ["Al", "3b", 0, 0, 0.5], ["Al", "18h", 0.1628, 0.8372, 0.2508]], "relaxed_in": "r²SCAN", "starting_structure": "a calculated one from the Alexandria database"}, "ground_state": {"method": "r²SCAN", "program": "our DFT code", "energy_above_hull_meV_per_atom": 20, "magnetic_order": "none"}, "notes_on_the_results": {"notes": ["Within 1.5 eV of the Fermi level the density of states, per eV and atom and averaged over about 0.1 eV, is highest (0.72) at the upper end of that range. Within 1.5 eV of the Fermi level it is lowest (0.18) at +0.70 eV."]}, "run_times": {"this_property": ["Our DFT code, r²SCAN single point with density of states (12 atoms, 8×8×8 k-mesh, 14×14×14 k-mesh for the density of states): 26 s on 16 vCPUs (AMD EPYC)."]}}